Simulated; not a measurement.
{"property": "how strain changes a hop's barrier", "host": "polar orthorhombic HfO2", "formula": "HfO2", "defect": "an interstitial He", "symbol": "He_i", "method": "Plane-wave PAW DFT in our DFT code, in a supercell of 144 sites with one k-point away from Γ, Gaussian smearing of 0.01 eV and no symmetry, at 0 K and without vibrations, dispersion or spin–orbit coupling. The starts are the lowest form and the highest saddle of the lowest path for long-range travel that a search with elastic bands had found in r²SCAN, without strain and with an older build. r²SCAN relaxed the atoms to 0.005 eV/Å without strain, and to 0.01 at each strain of the series. The saddle, to twice those forces, came from a minimum-mode search that tested its curvature and order once but not its ends, and was mostly followed by relaxations across that mode and our own Newton steps along it. HSE06 and PBEsol each moved the atoms again, without strain. Each method has its own lattice and elastic constants, and its cutoff's middle is 570 eV in r²SCAN, 510 eV in HSE06 and 510 eV in PBEsol. Each relaxed cell was searched for lower electronic states. A strained one starts from the unstrained structure and magnetic order, so another form may come lower under strain. Dipoles come from the stress less the perfect supercell's, averaged over the defect's own symmetry.", "known_error": "This kind missed its check against measurements. The main methods missed five measured migration volumes, all small, by 93% of their mean size on average. Only one was in a host with a gap, germanium, where r²SCAN has the right sign but over twice the size. No saddle's anisotropy was checked. A migration volume can depend on the supercell's size, mostly in oxides and Ge. In r²SCAN a larger supercell changed 13 of 77 migration volumes by over 10% and 0.5 Å³, with a median of 19% among those. Ten of them were among the 32 in oxides, and two among the five in Ge.", "definitions": "Strain and stress are positive in tension. The conventional cell's a lies along x and its b in the plane of x and y, and tensors are listed as xx, yy, zz, yz, xz and xy. The elastic dipole is minus the formation energy's slope in the strain, with the atoms' chemical potentials fixed. The relaxation volume is that energy's slope in the pressure, where 1 Å³ is 6.24 meV/GPa. It's the crystal's change of volume at a fixed number of sites. An atom's listed neighbours are only its nearest, and may leave out bonds that are over about a tenth longer. The barrier is the saddle's energy over the lowest form's, which needn't lie beside it, and leaves out the defect's formation. The migration dipole is the saddle's less the mean over the lowest form's orientations, and a positive migration volume means that pressure raises the barrier. Under biaxial strain the crystal is a film on the named plane with a free face, and under uniaxial stress a bar along the named direction with free sides, both by linear elasticity.", "notes": ["Another path's top lay within 0.15 eV of this saddle, and could come lower under strain.", "This charge needn't be the stable one at a given Fermi level.", "Without strain, one such path runs only along one line, or any equivalent one, and the search found none as low that spreads further."], "host_crystal": {"space_group": "Pca2_1", "a_b_c_Å": {"r²SCAN": [5.246, 5.03, 5.059], "HSE06": [5.245, 5.034, 5.061], "PBEsol": [5.228, 5.018, 5.042]}, "volume_per_atom_Å3": {"r²SCAN": 11.12, "HSE06": 11.14, "PBEsol": 11.02}, "bulk_modulus_GPa": {"r²SCAN": 223, "HSE06": 222, "PBEsol": 222}, "elastic_constants_in_r²SCAN_GPa": {"C11": 391, "C12": 149, "C13": 112, "C22": 419, "C23": 134, "C33": 411, "C44": 98, "C55": 94, "C66": 138}, "band_gap_eV": {"r²SCAN": 4.94, "HSE06": 6.09, "PBEsol": 4.34}, "gap_under_pressure_meV_per_GPa": {"r²SCAN": 11.1, "HSE06": 8.8, "PBEsol": 11.4}}, "lowest_form": {"charge": 0, "net_spin_μB": 0, "structure_in_r²SCAN": {"point_group_within_0.1_Å": "1", "in_words": "One He lies between the sites, with 2 O at 1.97 to 2.02 Å, 3 O at 2.20 to 2.24 Å and 1 Hf at 2.21 Å. The host's other largest moves are O by 0.35 Å.", "nearest_atoms_Å": ["He 0.00 0.00 0.00", "O 1.01 1.05 -1.33", "O -1.34 -1.20 0.92", "O -0.54 1.57 1.45", "Hf 0.31 -0.14 2.18", "O 1.36 -1.52 0.90", "O -1.05 -1.11 -1.64"]}, "Bader_charges_and_volumes_in_r²SCAN": "He -0.06 e and 4.4 Å³; the perfect host's Hf +2.74 e and 9.8 Å³; the perfect host's O -1.37 e and 11.8 Å³", "elastic_dipole_eV": {"r²SCAN": [5.1, 7.3, 6.1, -0.4, -0.6, 1.3], "HSE06": [4.9, 7.0, 6.0, -0.4, -0.5, 1.2], "PBEsol": [4.7, 7.0, 6.0, -0.4, -0.6, 1.2]}, "relaxation_volume_Å3": {"r²SCAN": 4.4, "HSE06": 4.2, "PBEsol": 4.3}}, "saddle": {"charge": 0, "net_spin_μB": 0, "structure_in_r²SCAN": {"point_group_within_0.1_Å": "1", "in_words": "One He lies between the sites, with 2 O at 1.88 to 1.93 Å, 1 Hf at 1.97 Å and 1 O at 2.09 Å. One O has 1 He at 1.88 Å and 3 Hf at 1.98 to 2.06 Å, and lies 0.66 Å from a site of O, which in the perfect crystal has 4 neighbours at a mean 2.18 Å. The host's other largest moves are O by 0.38 Å.", "nearest_atoms_Å": ["O -0.22 0.85 -0.33", "He 0.22 -0.85 0.33", "O 1.05 -2.55 0.70", "Hf 1.89 -0.76 1.38", "Hf -0.96 1.83 1.24", "Hf 1.35 1.77 -1.29", "Hf -1.32 -0.55 -1.36", "O -1.73 -1.60 0.50"]}, "Bader_charges_and_volumes_in_r²SCAN": "He -0.04 e and 4.5 Å³; O -1.31 e and 10.4 Å³", "elastic_dipole_eV": {"r²SCAN": [15.2, 15.1, 7.1, -3.5, 5.7, -3.2], "HSE06": [15.4, 15.0, 7.4, -3.5, 6.0, -3.1], "PBEsol": [13.7, 14.0, 6.2, -3.4, 5.1, -3.0]}, "relaxation_volume_Å3": {"r²SCAN": 8.9, "HSE06": 9.1, "PBEsol": 8.0}}, "hop": {"largest_moves_between_its_ends": "He by (2.3, 0.0, -2.5) Å", "barrier_eV": {"r²SCAN": 1.44, "HSE06": 1.44, "PBEsol": 1.39}, "migration_dipole_eV": {"r²SCAN": [10.0, 7.8, 1.0, -3.5, 5.7, -3.2], "HSE06": [10.5, 8.1, 1.5, -3.5, 6.0, -3.1], "PBEsol": [9.0, 7.0, 0.2, -3.4, 5.1, -3.0]}, "migration_volume_Å3": {"r²SCAN": 4.5, "HSE06": 4.8, "PBEsol": 3.7}, "slopes_of_the_barrier": {"meV_per_%_of_biaxial_strain": {"(0 0 1)": {"r²SCAN": -172, "HSE06": -177, "PBEsol": -159}}, "meV_per_%_of_strain_under_uniaxial_stress": {"[1 0 0]": {"r²SCAN": -75, "HSE06": -79, "PBEsol": -67}}}, "classical_rates_with_an_assumed_prefactor_of_1e13_per_s": {"at_400_°C": {"log10_of_hops_per_s": {"r²SCAN": 2.2, "HSE06": 2.2, "PBEsol": 2.6}, "factor_at_1_GPa_of_pressure": {"r²SCAN": 0.62, "HSE06": 0.59, "PBEsol": 0.67}, "range_of_the_methods_in_decades": 0.4}}}, "agreement_of_the_methods": "Each of the defect's volumes and slopes has 3 methods. Of the 5 that aren't close to zero, they agree on every sign, and their range is a median 12% of the largest size. A repeat with r²SCAN in VASP gave no value of the migration volume. Its relaxation didn't finish.", "series_in_r²SCAN": {"hydrostatic_pressure": {"volume_change_%": [-1.5, 0.0, 1.5], "pressure_GPa": [3.49, 0.0, -3.19], "lowest_form": {"change_in_formation_energy_meV": [94, 0, -89], "mean_distance_from_He_to_its_3_nearest_O_Å": [2.051, 2.064, 2.077]}, "saddle": {"change_in_formation_energy_meV": [178, 0, -191], "mean_distance_from_He_to_its_3_nearest_O_Å": [1.935, 1.967, 1.994]}, "barrier_eV": [1.524, 1.441, 1.339]}, "biaxial_strain_on_(0 0 1)": {"strain_%": [-2.0, -1.0, 0.0, 1.0, 2.0], "stress_GPa": [-10.48, -5.03, 0.0, 4.53, 8.4], "volume_change_per_unit_strain": 1.4, "lowest_form": {"change_in_formation_energy_meV": [178, 88, 0, -87, -175], "mean_distance_from_He_to_its_3_nearest_O_Å": [2.048, 2.055, 2.064, 2.075, 2.087]}, "saddle": {"change_in_formation_energy_meV": [489, 253, 0, -267, -549], "mean_distance_from_He_to_its_3_nearest_O_Å": [1.901, 1.936, 1.967, 1.994, 2.023]}, "barrier_eV": [1.752, 1.605, 1.441, 1.261, 1.067]}, "uniaxial_stress_along_[1 0 0]": {"strain_%": [-1.0, 0.0, 1.0], "stress_GPa": [-3.38, 0.0, 3.15], "volume_change_per_unit_strain": 0.52, "lowest_form": {"change_in_formation_energy_meV": [18, 0, -20], "mean_distance_from_He_to_its_3_nearest_O_Å": [2.064, 2.064, 2.065]}, "saddle": {"change_in_formation_energy_meV": [90, 0, -98], "mean_distance_from_He_to_its_3_nearest_O_Å": [1.952, 1.967, 1.982]}, "barrier_eV": [1.512, 1.441, 1.362]}}, "run_times": ["r²SCAN relaxation and search for lower states of the perfect supercell, in our DFT code (144 atoms): 171 s on 16 vCPUs (AMD EPYC).", "r²SCAN relaxation and search for lower states, in our DFT code (145 atoms): 172 s on 16 vCPUs (AMD EPYC).", "r²SCAN relaxations and searches for lower states under strain of the perfect supercell, in our DFT code, 3 runs (144 atoms): 252 to 462 s each on 16 vCPUs (AMD EPYC).", "r²SCAN relaxations and searches for lower states under strain, in our DFT code (145 atoms): 1,709 s on 16 vCPUs (Intel Xeon).", "r²SCAN saddle search and search for lower states, in our DFT code (145 atoms): 484 s on 16 vCPUs (AMD EPYC).", "r²SCAN saddle searches and searches for lower states under strain, in our DFT code (145 atoms): 1,208 s on 16 vCPUs (AMD EPYC).", "HSE06 relaxation and search for lower states of the perfect supercell, in our DFT code (144 atoms): 43 s on one H200.", "HSE06 relaxation and search for lower states, in our DFT code (145 atoms): 2,372 s on 16 vCPUs (Intel Xeon).", "HSE06 saddle search and search for lower states, in our DFT code (145 atoms): 3,280 s on 16 vCPUs (Intel Xeon).", "PBEsol relaxation and search for lower states of the perfect supercell, in our DFT code (144 atoms): 105 s on 8 vCPUs (AMD EPYC).", "PBEsol relaxation and search for lower states, in our DFT code (145 atoms): 207 s on 8 vCPUs (Intel Xeon).", "PBEsol saddle search and search for lower states, in our DFT code (145 atoms): 242 s on 8 vCPUs (Intel Xeon)."]}